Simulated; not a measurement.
{"formula": "ZrPtZn2", "space_group": "Cmcm", "property": "orbital make-up of the electronic states", "method": {"name": "r²SCAN, with Löwdin's projections of the states", "program": "our DFT code", "known_error": "In our tests on 61 crystals, our DFT code and VASP agreed within 0.05 eV on a centre and 1 point on a share nine times in ten, but another choice of orbitals often changes a share by 10 to 60% of itself, and typically moves a centre by 0.1 eV, or by 0.3 for an early metal's d and 0.7 for a metal's p."}, "notes": ["Our DFT code projects the states on free atoms' orbitals, made orthogonal by Löwdin's method, and our own script averages over energy, so counts and shares are approximate.", "A shell's centre is the mean energy of the middle 80% of its filled states, over all its element's atoms, and its marks are the means around their 10% and 90% points. Its count includes its share of the bonds, so a formally empty shell has one too.", "In our tests against measurement (in arXiv:1505.05245 and arXiv:2007.11150), r²SCAN put the d states of Zn and Cd 1.6 to 3.2 eV too high.", "Energies are from the Fermi level, and states are counted down to −12 eV, or −17 for Zr 4d and Zn 3d. A shell may have gaps between its marks, so its centre is a mean and needn't be a level. Weight in a distant band can pull a mark far out, and the centre too.", "Densities of states are of both spins, and are converged to about 5%, except beside narrow peaks and in dips. Those at the Fermi level are averaged over about 0.1 eV, so beside a steep edge they take in its tail.", "The rest of the states lies in shells that aren't named, such as most elements' outer s, or in no orbital, as between the atoms. Most metals' empty p shells aren't projected on, so their neighbours' counts and shares take in part of that weight.", "These states are calculated without spin–orbit coupling, which would split Pt 5d."], "values": {"filled_shells": {"Zr 4d": {"electrons_per_atom": 3.3, "centre_eV": -2.25, "lower_mark_eV": -6.0, "upper_mark_eV": -0.3}, "Pt 5d": {"electrons_per_atom": 9.1, "centre_eV": -3.74, "lower_mark_eV": -5.8, "upper_mark_eV": -2.2}, "Zn 3d": {"electrons_per_atom": 9.9, "centre_eV": -7.4, "lower_mark_eV": -7.8, "upper_mark_eV": -6.7}}, "states_at_the_fermi_level_per_eV_per_atom": 0.6, "mean_states_per_eV_per_atom_in_ranges_from_the_fermi_level": {"−1.5 to 0 eV": 0.53, "−0.3 to 0 eV": 0.6, "0 to 0.3 eV": 0.65, "0 to 1.5 eV": 0.43}, "shares_at_the_fermi_level_percent": {"Zr 4d": 56, "Pt 5d": 10, "Zn 3d": 1, "the rest": 33}, "states_at_the_fermi_level_per_eV_per_atom_of_its_element": {"Zr 4d": 1.35, "Pt 5d": 0.23, "Zn 3d": 0.016}}, "structure": {"cell": {"a": 4.293, "b": 9.375, "c": 6.576}, "sites": [["Zr", "4c", 0, 0.0853, 0.25], ["Pt", "4c", 0, 0.7908, 0.25], ["Zn", "8f", 0, 0.3753, 0.0569]], "relaxed_in": "r²SCAN", "starting_structure": "a guess, made by putting other elements into a known structure and scaling its cell"}, "ground_state": {"method": "r²SCAN", "program": "our DFT code", "energy_above_hull_meV_per_atom": 64, "magnetic_order": "none"}, "notes_on_the_results": {"notes": ["Within 1.5 eV of the Fermi level the density of states, per eV and atom and averaged over about 0.1 eV, is highest (0.71) at +0.10 eV. It stays above half of that from −1.18 to +0.58 eV. Within 1.5 eV of the Fermi level it is lowest (0.17) at +0.85 eV."]}, "run_times": {"this_property": ["Our DFT code, r²SCAN single point with density of states (8 atoms, 486 k-points, 2,890-point k-mesh for the density of states): 46 s on 16 vCPUs (Intel Xeon)."]}}